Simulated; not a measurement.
{"material": "amorphous SiO₂/largely crystalline HfO₂ with an oxide layer of La, at 3.6×10¹⁴ cations/cm²", "family": "thinner and thicker dipole layers between amorphous silica and largely crystalline hafnia", "design": {"dopant": "La", "codopant": null, "share": 50, "cations": 4}, "added_cations_1e14_per_cm2": {"La": 3.63}, "method": "Learned potentials made this structure. NEP89 quenched the two films, and PET-MAD relaxed them, and then, with every mass set to 25 u, melted the middle of the stack at 5000 K, held it at 3200 K for 4.5 ps, cooled it to 1400 K in 9 ps and then to 100 K, and relaxed it. r²SCAN at 500 eV (PAW, Γ point, dipole correction) then relaxed it for up to 12 steps, towards 0.12 eV/Å. Atoms tagged 0 stayed where the potentials put them, and those tagged 2 moved as one body. The undoped stacks' and crystalline oxides' values were calculated beforehand in the DFT code, with the same PAW files. A threshold shift is the vacuum step of a blank, which is the same stack with a layer of HfO₂, less this stack's. The blank's layer has as many cations as this one. What HSE06 adds to the blank is taken from a blank with eight. No cell was tested for whether bonds still join the silica to the hafnia.", "check_against_measurements": "At this dose the method failed its check. With La, Al and Y, mean shifts from the blank were 0.165 V off, where predicting no shift gives 0.166, though the three came out in the measured order. From the stack with no layer, which wasn't the check's zero, they were 0.05 V off. The measured values were interpolated or scaled from other doses, and the other elements and quantities are unchecked at this one. Measured with La alone, in other stacks: −55 mV for each 10¹⁴/cm² (Suarez-Segovia et al., IEEE Electron Device Letters), and −0.35 V from a cap of unknown dose (Sato et al., VLSI Symposium 2008).", "limits": "There is no silicon channel, gate metal or fixed charge, and the layer was put at the interface by hand. The potentials have no explicit long-range electrostatics. PET-MAD's energies favour large dipoles more than r²SCAN's do, so it probably exaggerates differences between layers. The slab's free faces can set its gap. The melt's height is fixed by an assumed volume for each oxide, which the added thickness mostly repeats.", "note": "This is one small glass. Its step scatters from glass to glass by 0.6 to 1.2 V, depending on the layer, so only the mean of many is a prediction. A state's shares are as the DFT code divides it among the atoms, and another division would give other shares.", "zero_of_the_shifts": "The blank only adds HfO₂ to HfO₂, which should shift nothing, yet its vacuum step lies 0.21 ± 0.05 V from that of the stack with no layer, for an unknown cause. So the zero of these shifts is unsure by about that much, and those from the blank were mostly more negative than the measured ones.", "threshold_shift_of_all_cells_V": {"mean": -0.358, "standard_error": 0.069, "cells": 128, "mean_from_the_stack_with_no_layer": -0.145}, "r2SCAN": {"vacuum_step_hafnia_less_silica_eV": -0.682, "slab_gap_eV": 4.038, "highest_filled_state_shares": {"O": 0.95, "Si": 0.0, "Hf": 0.05, "La": 0.0}, "lowest_empty_state_shares": {"O": 0.44, "Si": 0.02, "Hf": 0.4, "La": 0.15}, "threshold_shift_V": -0.689, "largest_force_left_eV_per_angstrom": 0.133, "dopants": {"La": {"effective_coordination_number": 5.14, "oxygen_bond_angstrom": 2.424, "share_of_its_oxygens_on_Si": 0.4, "share_of_its_oxygens_on_Hf": 0.7}}, "Si_O_Si_bridges": 44, "oxygens_on_one_Si": 8, "O_O_bonds": 0}, "structure_from_the_learned_potentials": {"cell_angstrom": [10.5, 10.5, 28.0], "elements": "O O O O O O O O O Si O O Si Si O Si Si Si O O O O O O O Si O O O O O Si O O O O O O O O O O Si Si Si O Si O O O Si O O O Si Si O O Si Si Si O Si O Si Si O O Si O Si Si O Hf O O O O O O O Hf Hf O O O Hf Hf O Hf O O O Hf Hf O Hf O O O Hf O O O O O O Hf O O O O Hf O O Hf O Hf Hf O O O O Hf O Hf O O O O O Hf O Hf Hf O Hf Hf O Hf O Hf O O O La O La O La O O La O", "tags": "1001000100101011101011011101100011011110001100100000001011101111101100002221211212211121211222111111121212112122211111221221121112222212212221221111111111", "positions_angstrom": [[2.299, 2.489, 10.399], [7.977, 2.748, 6.979], [0.426, 9.484, 7.561], [1.405, 0.816, 16.498], [2.584, 2.646, 5.851], [4.185, 0.449, 6.312], [9.515, 9.741, 5.374], [1.714, 5.721, 10.069], [2.039, 4.202, 7.878], [7.746, 1.691, 8.174], [10.115, 9.738, 12.52], [6.371, 1.012, 7.717], [2.353, 1.065, 9.612], [0.568, 9.525, 5.935], [5.471, 8.266, 12.663], [5.354, 5.105, 9.827], [1.921, 5.786, 11.674], [9.56, 9.828, 8.349], [6.527, 1.906, 11.834], [1.297, 8.131, 5.437], [8.567, 5.977, 10.302], [3.819, 0.429, 9.865], [8.597, 4.931, 5.737], [0.739, 6.596, 12.42], [7.641, 2.378, 9.618], [2.362, 2.693, 12.008], [0.085, 3.268, 6.349], [7.816, 8.071, 11.56], [6.052, 6.187, 10.911], [8.351, 9.051, 7.593], [9.152, 0.88, 8.179], [5.559, 10.349, 6.97], [5.864, 3.859, 13.455], [3.039, 8.53, 13.334], [2.138, 6.81, 7.613], [1.182, 0.227, 10.398], [9.627, 9.38, 9.893], [8.558, 3.45, 12.088], [2.074, 4.282, 12.331], [9.245, 4.48, 8.321], [2.243, 1.184, 8.004], [7.773, 6.522, 7.688], [7.576, 6.464, 11.477], [3.933, 7.942, 12.143], [9.147, 3.828, 6.813], [1.614, 5.299, 5.554], [5.404, 3.032, 12.139], [8.038, 7.598, 5.352], [1.598, 0.23, 5.602], [6.657, 4.666, 8.948], [1.607, 3.85, 6.359], [4.051, 5.562, 8.871], [10.165, 6.702, 6.717], [6.602, 9.758, 5.831], [8.018, 2.252, 11.183], [1.216, 6.734, 6.278], [1.528, 1.792, 13.003], [6.116, 9.861, 10.635], [4.757, 9.618, 9.758], [2.69, 1.112, 6.434], [6.664, 9.124, 11.964], [3.415, 6.39, 12.012], [10.213, 10.397, 11.017], [3.917, 8.479, 10.583], [8.94, 10.222, 13.639], [8.066, 5.465, 8.869], [4.968, 3.871, 10.8], [9.165, 1.101, 11.201], [8.619, 6.443, 6.316], [5.19, 9.317, 8.202], [2.451, 5.576, 8.626], [8.099, 9.102, 5.982], [5.483, 3.944, 20.831], [4.013, 7.445, 22.218], [2.718, 2.198, 22.593], [4.063, 2.248, 18.505], [5.16, 9.194, 22.644], [6.824, 5.689, 18.932], [9.018, 8.84, 14.562], [8.012, 3.946, 20.641], [4.588, 6.233, 15.214], [6.6, 5.694, 21.122], [1.349, 2.198, 21.118], [1.424, 2.448, 19.003], [9.884, 7.764, 17.4], [6.78, 3.973, 16.799], [1.35, 9.196, 21.116], [0.293, 5.562, 17.033], [10.411, 2.194, 22.645], [0.615, 9.385, 17.122], [8.168, 6.047, 12.958], [2.718, 9.199, 22.591], [2.716, 5.701, 22.592], [4.013, 0.444, 22.221], [8.118, 3.917, 18.397], [4.364, 2.007, 15.438], [2.922, 3.855, 18.518], [7.355, 10.062, 13.085], [8.977, 1.166, 14.307], [4.28, 4.196, 16.862], [3.348, 7.838, 15.404], [2.763, 7.446, 20.634], [4.11, 5.642, 18.833], [5.158, 5.694, 22.644], [9.246, 2.271, 18.772], [7.967, 5.697, 22.598], [6.751, 2.295, 18.954], [5.402, 2.356, 17.139], [0.233, 3.947, 20.832], [7.341, 9.171, 18.799], [0.234, 7.447, 20.831], [10.411, 9.196, 22.644], [9.264, 7.446, 22.224], [9.352, 5.536, 18.483], [9.506, 3.702, 16.65], [5.435, 5.869, 17.278], [7.075, 7.129, 16.81], [9.758, 7.1, 13.66], [4.012, 3.944, 22.222], [8.013, 0.446, 20.639], [9.61, 0.192, 17.435], [7.969, 2.198, 22.599], [8.014, 7.445, 20.64], [0.302, 2.206, 17.422], [1.491, 5.661, 18.942], [6.6, 2.196, 21.124], [1.66, 8.959, 18.76], [6.738, 0.743, 16.898], [4.467, 9.488, 15.368], [2.763, 0.447, 20.635], [5.485, 0.446, 20.832], [9.266, 0.445, 22.222], [0.234, 0.446, 20.828], [1.348, 5.698, 21.118], [2.817, 7.212, 18.564], [5.16, 2.195, 22.648], [6.601, 9.196, 21.121], [7.982, 0.626, 18.536], [5.487, 7.445, 20.831], [9.263, 3.946, 22.225], [7.969, 9.199, 22.597], [8.214, 7.3, 18.473], [2.76, 3.946, 20.637], [10.41, 5.696, 22.646], [3.927, 2.403, 12.55], [3.744, 4.136, 14.656], [4.365, 7.732, 17.334], [8.241, 3.515, 14.324], [10.1, 5.901, 15.089], [6.598, 9.204, 15.858], [1.563, 3.899, 16.86], [1.602, 8.957, 15.444], [2.703, 0.474, 14.588], [2.012, 6.749, 16.685]]}, "structure_after_r2SCAN": {"cell_angstrom": [10.5, 10.5, 28.0], "elements": "O O O O O O O O O Si O O Si Si O Si Si Si O O O O O O O Si O O O O O Si O O O O O O O O O O Si Si Si O Si O O O Si O O O Si Si O O Si Si Si O Si O Si Si O O Si O Si Si O Hf O O O O O O O Hf Hf O O O Hf Hf O Hf O O O Hf Hf O Hf O O O Hf O O O O O O Hf O O O O Hf O O Hf O Hf Hf O O O O Hf O Hf O O O O O Hf O Hf Hf O Hf Hf O Hf O Hf O O O La O La O La O O La O", "tags": "1001000100101011101011011101100011011110001100100000001011101111101100002221211212211121211222111111121212112122211111221221121112222212212221221111111111", "positions_angstrom": [[2.121, 2.512, 10.24], [7.977, 2.748, 6.979], [0.426, 9.484, 7.561], [0.926, 0.254, 16.012], [2.584, 2.646, 5.851], [4.185, 0.449, 6.312], [9.515, 9.741, 5.374], [1.619, 5.766, 9.994], [2.039, 4.202, 7.878], [7.746, 1.691, 8.174], [9.997, 9.774, 12.575], [6.371, 1.012, 7.717], [2.248, 1.033, 9.596], [0.568, 9.525, 5.935], [5.363, 8.314, 12.644], [5.351, 5.11, 9.82], [1.866, 5.805, 11.583], [9.56, 9.828, 8.349], [6.429, 1.904, 11.816], [1.297, 8.131, 5.437], [8.557, 6.044, 10.274], [3.696, 0.39, 9.885], [8.597, 4.931, 5.737], [0.721, 6.586, 12.389], [7.575, 2.377, 9.595], [2.218, 2.705, 11.83], [0.085, 3.268, 6.349], [7.667, 8.189, 11.354], [6.023, 6.198, 10.895], [8.351, 9.051, 7.593], [9.152, 0.88, 8.179], [5.559, 10.349, 6.97], [5.578, 3.788, 13.436], [2.84, 8.476, 13.035], [2.138, 6.81, 7.613], [1.103, 0.229, 10.46], [9.596, 9.394, 9.896], [8.406, 3.535, 11.977], [1.968, 4.285, 12.174], [9.245, 4.48, 8.321], [2.243, 1.184, 8.004], [7.773, 6.522, 7.688], [7.55, 6.57, 11.423], [3.886, 7.885, 11.984], [9.147, 3.828, 6.813], [1.614, 5.299, 5.554], [5.256, 2.998, 12.08], [8.038, 7.598, 5.352], [1.598, 0.23, 5.602], [6.657, 4.666, 8.948], [1.607, 3.85, 6.359], [4.051, 5.562, 8.871], [10.165, 6.702, 6.717], [6.602, 9.758, 5.831], [7.905, 2.268, 11.166], [1.216, 6.734, 6.278], [1.371, 1.913, 12.909], [5.98, 9.999, 10.661], [4.703, 9.642, 9.726], [2.69, 1.112, 6.434], [6.566, 9.195, 11.926], [3.395, 6.333, 11.866], [10.102, 10.415, 11.056], [3.935, 8.399, 10.438], [8.797, 10.235, 13.736], [8.066, 5.465, 8.869], [4.926, 3.854, 10.73], [9.05, 1.112, 11.209], [8.619, 6.443, 6.316], [5.19, 9.317, 8.202], [2.451, 5.576, 8.626], [8.099, 9.102, 5.982], [4.977, 3.517, 20.411], [3.508, 7.018, 21.798], [2.212, 1.771, 22.173], [3.642, 1.794, 18.078], [4.654, 8.767, 22.224], [6.351, 5.293, 18.535], [8.842, 8.844, 14.634], [7.507, 3.519, 20.221], [4.089, 5.907, 14.859], [6.094, 5.267, 20.702], [0.843, 1.771, 20.698], [0.942, 2.005, 18.532], [9.45, 7.262, 17.021], [6.439, 3.552, 16.419], [0.844, 8.769, 20.696], [-0.119, 5.156, 16.794], [9.905, 1.767, 22.225], [0.108, 8.909, 16.653], [8.096, 6.257, 12.917], [2.213, 8.772, 22.171], [2.211, 5.274, 22.172], [3.507, 0.018, 21.801], [7.701, 3.504, 18.043], [3.888, 1.606, 15.079], [2.506, 3.385, 18.124], [7.247, 10.071, 13.098], [8.936, 1.168, 14.399], [3.952, 3.774, 16.544], [2.884, 7.455, 15.075], [2.257, 7.019, 20.214], [3.654, 5.21, 18.455], [4.652, 5.267, 22.224], [8.795, 1.834, 18.29], [7.462, 5.27, 22.177], [6.302, 1.864, 18.548], [5.01, 1.933, 16.724], [-0.273, 3.52, 20.412], [6.852, 8.735, 18.328], [-0.272, 7.02, 20.411], [9.906, 8.769, 22.224], [8.758, 7.019, 21.804], [8.894, 5.144, 18.228], [9.172, 3.438, 16.39], [5.008, 5.475, 16.917], [6.682, 6.656, 16.372], [9.865, 7.156, 13.746], [3.506, 3.517, 21.802], [7.508, 0.019, 20.219], [9.235, -0.295, 17.213], [7.464, 1.771, 22.178], [7.509, 7.018, 20.219], [-0.153, 1.734, 16.939], [1.057, 5.245, 18.553], [6.095, 1.77, 20.704], [1.182, 8.513, 18.283], [6.337, 0.315, 16.464], [3.837, 9.165, 15.296], [2.257, 0.02, 20.215], [4.979, 0.02, 20.412], [8.76, 0.018, 21.802], [-0.271, 0.019, 20.408], [0.843, 5.271, 20.698], [2.419, 6.816, 18.188], [4.654, 1.768, 22.228], [6.095, 8.769, 20.701], [7.525, 0.193, 18.13], [4.981, 7.018, 20.41], [8.757, 3.518, 21.805], [7.463, 8.772, 22.176], [7.756, 6.871, 18.079], [2.255, 3.52, 20.217], [9.905, 5.27, 22.226], [3.762, 2.318, 12.312], [3.128, 3.746, 14.48], [4.006, 7.325, 17.01], [7.965, 3.747, 14.202], [9.851, 5.572, 14.835], [6.037, 8.754, 15.542], [1.232, 3.462, 16.411], [0.897, 8.217, 14.817], [2.287, 0.125, 14.162], [1.634, 6.358, 16.347]]}, "run_times": ["melt and quench of 2 cells with the learned potential PET-MAD, 64 runs (154 atoms): 1,943 to 4,357 s each on 4 vCPUs (AMD EPYC, Intel Xeon).", "r²SCAN relaxation, 128 runs (154 atoms): 103 to 865 s each on 16 vCPUs (AMD EPYC, Intel Xeon).", "HSE06 single point, 4 runs (154 atoms): 361 to 417 s each on 16 vCPUs (AMD EPYC)."]}